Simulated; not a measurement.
{"formula": "Sr3Fe2ScO9", "space_group": "P-3m1", "property": "magnetocrystalline anisotropy and orbital moments", "method": {"name": "r²SCAN with spin–orbit coupling, by second variation with a local stand-in for r²SCAN's exchange–correlation kernel in the spins' response", "program": "dft", "known_error": "On 20 ferromagnetic metals in our tests, given their measured structures and orders, it had the measured easy direction for 15 and the anisotropy constant within a factor of two for 10, but another order can reverse its sign."}, "notes": ["The finest k-mesh has 2,304 points, with 105 empty bands and a smearing of 0.1 eV.", "An element's sites are numbered as they come in the structure.", "The remaining notes are on the crystal's structure and ground state.", "r²SCAN+U can choose the wrong magnetic order, or give one to a crystal that really has none."], "caution": "The crystal's structure or ground state is in some doubt; see the notes after the results.", "values": {"anisotropy_constant_MJ_per_m3": null}, "structure": {"cell": {"a": 5.511, "c": 6.757}, "sites": [["Sr", "1a", 0, 0, 0], ["Sr", "2d", "1/3", "2/3", 0.3266], ["Fe", "2d", "1/3", "2/3", 0.8346], ["Sc", "1b", 0, 0, 0.5], ["O", "3e", 0.5, 0, 0], ["O", "6i", 0.1734, 0.8266, 0.678]], "relaxed_in": "r²SCAN+U (U = 2.5 eV on Fe)", "starting_structure": "a calculated one from the Alexandria database"}, "ground_state": {"method": "r²SCAN+U", "program": "dft", "energy_above_hull_meV_per_atom": 25, "magnetic_order": "ferromagnetic"}, "notes_on_the_results": {"notes": ["None of the figures below is given as a value, since it is an oxide or a halide that comes out as a metal, which is often false and then spoils the anisotropy.", "Spin–orbit coupling is added to the collinear state by second variation. In r²SCAN the spin moments within atomic spheres are Fe 2.85, O1 0.07, O2 0.07 μB. This calculation leaves out the U, so its moments and gap differ from the ground state's. The net spin moment gives μ₀M = 0.46 T.", "The easy axis comes out as c. Spins at right angles to it, along a, cost 0.0107 meV per magnetic atom more, so K = 0.0194 MJ/m³, to within about 0.0020 from the k-points and their smearing.", "Orbital moments within atomic spheres, in second variation, with the spins along c and then along a, and positive where parallel to the atom's spin: Fe 0.004 and 0.004; O1 0.002 and 0.002 μB.", "The remaining notes are on the crystal's structure and ground state.", "The Fe ions lie on a symmetry axis and, by a rough count from the net moment, may have their d level partly filled, and no run started from a Jahn–Teller distortion that alternates from ion to ion. So r²SCAN+U could have missed a gap that needs such a distortion, or an order of the orbitals or charges.", "The crystal comes out as a metal with its U, which suits insulators: a U favours moments, and an order of charges or orbitals that would open a gap can be missed."]}, "run_times": {"this_property": ["r²SCAN single point with force-theorem magnetic anisotropy, 2 runs (15 atoms, 288 k-points, spin-polarised): 27 s and 86 s (2,304-point k-mesh for the non-self-consistent bands) on 16 vCPUs (AMD EPYC).", "pymatgen, Ewald sums of magnetic dipoles: 1 s on 4 vCPUs (AMD EPYC).", "Together these used 30 vCPU-minutes."]}}